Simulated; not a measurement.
{"material": "amorphous Hf₀.₅Si₀.₅O₁.₂₂N₀.₅₂ on Si", "family": "amorphous insulators on silicon, germanium and other cubic channels", "design": {"channel": "Si", "host": "Si", "guest": "Hf", "share": 0.5, "nitrogen": 0.3}, "what": "one cell of amorphous Hf₀.₅Si₀.₅O₁.₂₂N₀.₅₂", "formula": "Hf21N22O51Si21", "method": "Quenched from the melt with the learned potential PET-MAD, which also gave the vibrations, and relaxed with its cell in r²SCAN (our DFT code). The gap with vibrations is from one snapshot, so its difference from the gap at rest is noisy. A gap is at Γ. It passes over one filled level for every 20 anions, and up to as many empty ones that are spread over fewer than ten atoms. The optical permittivity is from r²SCAN in VASP.", "check_against_measurements": {"summary": "This method failed its check, against internal photoemission from one group on 12 channels and photoemission from seven groups on silicon. Between channels, a change in the insulator's conduction edge over the channel's valence edge was 0.68 eV off (root mean square), where 0.5 was allowed and predicting no change gives 0.70. A change of insulator was 0.69 eV off for electrons, against 0.64, and 0.87 for holes, against 0.92. Without silica, both were about twice as far off as predicting no change. Against internal photoemission, the conduction edges of insulators other than silica lay 0.5 eV too low on silicon, on average, and 0.5 eV too high on germanium. Barriers for holes were 0.7 eV too high on average, and Al₂O₃'s and HfO₂'s on silicon 0.9 to 2.3 eV too high. Nine of the alloy channels weren't compared, SiGe among them. The channel's gap, which the barrier for electrons subtracts, is unchecked, as are the density, the permittivity and the bonds.", "properties": {}}, "caveats": ["By our own rule, a cell is partly crystallised if its cations' strongest Bragg peak is over half a perfect crystal's. Glassy ones have 0.15 to 0.4 of it, and some lie between.", "The hybrid's gaps of these glasses can miss those of real films by about 2 eV either way. Silica's is 9.9 eV against a measured 8.9 (Afanas'ev and Stesmans, 2000)."], "quench_ps": 13.8, "partly_crystallised": false, "density_g_cm3": 6.113, "optical_permittivity_zz": 3.837, "gap_ev": {"r2scan": 3.855, "hse06": 4.774, "dielectric_dependent_pbe0": 5.615, "dielectric_dependent_pbe0_with_vibrations": 5.484}, "cations": {"Hf": {"anions_around": 6.095, "median_bond_angstrom": 2.149}, "Si": {"anions_around": 4.0, "median_bond_angstrom": 1.673}}, "largest_force_left_ev_angstrom": 0.027, "structure_from_learned_potential": {"lattice_angstrom": [[11.426, 0.0, 0.0], [0.0, 11.426, 0.0], [0.0, 0.0, 11.426]], "sites_fractional": [["N", 0.8913, 0.4539, 0.0356], ["Si", 0.0235, 0.915, 0.3567], ["Si", 0.4794, 0.0731, 0.0566], ["O", 0.3197, 0.8445, 0.2123], ["O", 0.4753, 0.4784, 0.261], ["N", 0.5032, 0.0432, 0.6903], ["O", 0.516, 0.2421, 0.3303], ["Hf", 0.9897, 0.4464, 0.8469], ["O", 0.2604, 0.0908, 0.2502], ["N", 0.5899, 0.1632, 0.1], ["N", 0.7433, 0.0471, 0.6234], ["O", 0.8693, 0.216, 0.1629], ["O", 0.6553, 0.3667, 0.181], ["O", 0.9652, 0.6279, 0.4197], ["N", 0.3921, 0.8419, 0.9278], ["Si", 0.192, 0.616, 0.9459], ["O", 0.2697, 0.5128, 0.9934], ["O", 0.0573, 0.58, 0.9256], ["O", 0.8023, 0.5994, 0.5786], ["Si", 0.5871, 0.3082, 0.069], ["Si", 0.9319, 0.2632, 0.5378], ["Hf", 0.2697, 0.9457, 0.3387], ["Si", 0.7658, 0.4305, 0.9624], ["O", 0.5768, 0.1862, 0.528], ["Hf", 0.0176, 0.3141, 0.1098], ["O", 0.2779, 0.1705, 0.5163], ["Hf", 0.343, 0.0311, 0.6065], ["Hf", 0.5814, 0.7324, 0.4552], ["Hf", 0.777, 0.8057, 0.9582], ["O", 0.9362, 0.8796, 0.4648], ["N", 0.7685, 0.9655, 0.0789], ["O", 0.6654, 0.5236, 0.012], ["O", 0.6493, 0.4304, 0.6366], ["O", 0.0524, 0.9125, 0.0931], ["N", 0.9856, 0.6789, 0.146], ["Hf", 0.3363, 0.4564, 0.1437], ["O", 0.1835, 0.7319, 0.0325], ["O", 0.1623, 0.4498, 0.4123], ["O", 0.794, 0.8323, 0.6237], ["Si", 0.7939, 0.9408, 0.7153], ["N", 0.6617, 0.0628, 0.3362], ["Hf", 0.8069, 0.5168, 0.411], ["N", 0.0311, 0.744, 0.7016], ["O", 0.9316, 0.9492, 0.7628], ["Hf", 0.4228, 0.7887, 0.0979], ["N", 0.63, 0.5721, 0.4009], ["N", 0.7976, 0.4355, 0.8167], ["O", 0.6779, 0.7528, 0.0909], ["Si", 0.5362, 0.1208, 0.4029], ["Hf", 0.714, 0.0913, 0.9572], ["Hf", 0.725, 0.2289, 0.2688], ["Hf", 0.9209, 0.727, 0.5621], ["N", 0.2377, 0.6732, 0.818], ["O", 0.1005, 0.1452, 0.0868], ["O", 0.9654, 0.7977, 0.9317], ["Si", 0.2365, 0.1645, 0.1344], ["O", 0.412, 0.7554, 0.4675], ["Hf", 0.2544, 0.472, 0.5571], ["Si", 0.2847, 0.8162, 0.8274], ["O", 0.5269, 0.0428, 0.9252], ["O", 0.1579, 0.8913, 0.8386], ["O", 0.7075, 0.8441, 0.3853], ["O", 0.2531, 0.8989, 0.5158], ["N", 0.9313, 0.0086, 0.2793], ["O", 0.4149, 0.4499, 0.513], ["Si", 0.6186, 0.1254, 0.6515], ["Hf", 0.6663, 0.5953, 0.717], ["O", 0.7502, 0.6869, 0.8396], ["O", 0.4728, 0.614, 0.066], ["O", 0.0996, 0.0319, 0.4064], ["O", 0.9498, 0.3867, 0.4584], ["O", 0.0567, 0.227, 0.5924], ["Si", 0.5238, 0.5188, 0.9653], ["O", 0.6595, 0.226, 0.7492], ["Hf", 0.5149, 0.9089, 0.8036], ["O", 0.0882, 0.5131, 0.7007], ["Si", 0.1958, 0.2126, 0.6255], ["N", 0.2316, 0.6548, 0.583], ["O", 0.2499, 0.5822, 0.2278], ["Si", 0.0493, 0.7781, 0.0583], ["O", 0.8481, 0.3002, 0.6425], ["O", 0.5078, 0.9497, 0.132], ["O", 0.2382, 0.3088, 0.1437], ["Si", 0.0264, 0.8513, 0.8034], ["N", 0.793, 0.5672, 0.2384], ["Si", 0.3155, 0.7777, 0.569], ["O", 0.3467, 0.1203, 0.0513], ["N", 0.0633, 0.2487, 0.2973], ["Hf", 0.6615, 0.8984, 0.2156], ["N", 0.0149, 0.4631, 0.2314], ["Si", 0.0017, 0.1281, 0.3507], ["O", 0.88, 0.1195, 0.9458], ["O", 0.6995, 0.3015, 0.973], ["O", 0.5312, 0.5559, 0.8313], ["O", 0.5853, 0.7206, 0.6311], ["O", 0.5457, 0.7518, 0.2565], ["Hf", 0.541, 0.4071, 0.4088], ["Hf", 0.9408, 0.0448, 0.0954], ["Si", 0.1437, 0.6458, 0.7044], ["Hf", 0.7917, 0.9965, 0.4563], ["O", 0.7251, 0.3534, 0.3955], ["Hf", 0.1024, 0.6441, 0.2917], ["N", 0.3583, 0.8478, 0.6987], ["N", 0.8864, 0.1589, 0.443], ["Si", 0.9127, 0.5471, 0.1544], ["O", 0.0599, 0.3262, 0.9365], ["O", 0.2386, 0.3406, 0.6662], ["O", 0.2254, 0.1045, 0.7136], ["Si", 0.0528, 0.3825, 0.3513], ["Hf", 0.6194, 0.5908, 0.2052], ["O", 0.4342, 0.0227, 0.4243], ["N", 0.706, 0.9293, 0.8382], ["Si", 0.7335, 0.3461, 0.7124], ["N", 0.4748, 0.3885, 0.0193], ["N", 0.1237, 0.8182, 0.3219]]}, "structure_after_r2scan": {"lattice_angstrom": [[11.339, -0.009, -0.157], [-0.009, 11.422, 0.007], [-0.157, 0.007, 11.459]], "sites_fractional": [["N", 0.8905, 0.4535, 0.0346], ["Si", 0.0231, 0.9123, 0.3577], ["Si", 0.4794, 0.0723, 0.0587], ["O", 0.3161, 0.8505, 0.2128], ["O", 0.4745, 0.4734, 0.2601], ["N", 0.5047, 0.0444, 0.69], ["O", 0.5154, 0.2416, 0.3269], ["Hf", 0.9905, 0.4454, 0.844], ["O", 0.2627, 0.0901, 0.2538], ["N", 0.5909, 0.1646, 0.1019], ["N", 0.7425, 0.0483, 0.6226], ["O", 0.8662, 0.2155, 0.1631], ["O", 0.655, 0.3696, 0.1768], ["O", 0.9656, 0.6264, 0.4216], ["N", 0.3941, 0.844, 0.9311], ["Si", 0.19, 0.6168, 0.9442], ["O", 0.2634, 0.5103, 0.9929], ["O", 0.0534, 0.5827, 0.9211], ["O", 0.8017, 0.5974, 0.5792], ["Si", 0.5849, 0.3091, 0.0651], ["Si", 0.9362, 0.2633, 0.5417], ["Hf", 0.2705, 0.9447, 0.3429], ["Si", 0.7638, 0.4311, 0.959], ["O", 0.5752, 0.1898, 0.527], ["Hf", 0.0152, 0.3127, 0.1102], ["O", 0.2792, 0.1803, 0.5244], ["Hf", 0.3417, 0.0351, 0.608], ["Hf", 0.5766, 0.7303, 0.4448], ["Hf", 0.7788, 0.8052, 0.9581], ["O", 0.937, 0.8772, 0.4644], ["N", 0.7671, 0.9659, 0.0764], ["O", 0.6637, 0.5241, 0.0068], ["O", 0.6464, 0.4279, 0.6292], ["O", 0.0523, 0.9109, 0.096], ["N", 0.9881, 0.6768, 0.1458], ["Hf", 0.3358, 0.4553, 0.142], ["O", 0.1865, 0.7323, 0.0323], ["O", 0.1635, 0.4528, 0.415], ["O", 0.7923, 0.8346, 0.6204], ["Si", 0.7922, 0.941, 0.7148], ["N", 0.6604, 0.0624, 0.3388], ["Hf", 0.8086, 0.515, 0.4106], ["N", 0.0302, 0.7428, 0.7014], ["O", 0.9313, 0.9484, 0.764], ["Hf", 0.4128, 0.7855, 0.1005], ["N", 0.6308, 0.5698, 0.3954], ["N", 0.7946, 0.4368, 0.8142], ["O", 0.6852, 0.7508, 0.0914], ["Si", 0.5356, 0.1215, 0.4022], ["Hf", 0.7138, 0.095, 0.9556], ["Hf", 0.7202, 0.2274, 0.2649], ["Hf", 0.9182, 0.7262, 0.561], ["N", 0.2393, 0.6727, 0.8187], ["O", 0.0997, 0.145, 0.0889], ["O", 0.9674, 0.7973, 0.9312], ["Si", 0.2373, 0.1633, 0.1376], ["O", 0.4057, 0.7655, 0.4617], ["Hf", 0.2585, 0.4737, 0.5618], ["Si", 0.2873, 0.8158, 0.8281], ["O", 0.524, 0.0465, 0.9268], ["O", 0.1601, 0.8911, 0.8371], ["O", 0.7063, 0.8409, 0.3834], ["O", 0.2489, 0.9017, 0.5218], ["N", 0.9293, 0.0078, 0.281], ["O", 0.4159, 0.4557, 0.5109], ["Si", 0.6188, 0.1268, 0.6498], ["Hf", 0.6626, 0.5936, 0.7128], ["O", 0.7446, 0.69, 0.8373], ["O", 0.4703, 0.6127, 0.0601], ["O", 0.1035, 0.0288, 0.407], ["O", 0.9525, 0.3839, 0.4583], ["O", 0.0618, 0.2361, 0.605], ["Si", 0.5192, 0.5183, 0.9596], ["O", 0.6621, 0.2266, 0.7477], ["Hf", 0.5152, 0.914, 0.8075], ["O", 0.0894, 0.5125, 0.7], ["Si", 0.2028, 0.2203, 0.6367], ["N", 0.2326, 0.6562, 0.5833], ["O", 0.2523, 0.5839, 0.2258], ["Si", 0.0512, 0.7765, 0.0606], ["O", 0.8496, 0.3036, 0.6413], ["O", 0.5078, 0.9478, 0.1314], ["O", 0.2397, 0.3072, 0.1478], ["Si", 0.027, 0.8497, 0.8036], ["N", 0.7944, 0.5641, 0.2375], ["Si", 0.3162, 0.7805, 0.5701], ["O", 0.3455, 0.1194, 0.0545], ["N", 0.0637, 0.2462, 0.3004], ["Hf", 0.6635, 0.893, 0.2111], ["N", 0.0165, 0.4612, 0.2322], ["Si", 0.0029, 0.126, 0.3544], ["O", 0.8805, 0.1221, 0.948], ["O", 0.6956, 0.3024, 0.9692], ["O", 0.527, 0.5537, 0.8252], ["O", 0.582, 0.7117, 0.6183], ["O", 0.5425, 0.7478, 0.2486], ["Hf", 0.5426, 0.4055, 0.4117], ["Hf", 0.9408, 0.0434, 0.0975], ["Si", 0.1446, 0.6455, 0.7032], ["Hf", 0.7922, 0.9947, 0.4591], ["O", 0.7261, 0.3512, 0.3927], ["Hf", 0.1066, 0.6398, 0.2974], ["N", 0.3623, 0.8465, 0.7014], ["N", 0.8937, 0.1538, 0.4513], ["Si", 0.9132, 0.5461, 0.1541], ["O", 0.0597, 0.3281, 0.9387], ["O", 0.2499, 0.3472, 0.6772], ["O", 0.2327, 0.109, 0.7204], ["Si", 0.0547, 0.3804, 0.3527], ["Hf", 0.62, 0.5829, 0.2006], ["O", 0.4316, 0.0262, 0.4283], ["N", 0.7054, 0.9317, 0.8366], ["Si", 0.7334, 0.3465, 0.7082], ["N", 0.4713, 0.3891, 0.0155], ["N", 0.1231, 0.8145, 0.3242]]}, "run_times": ["r²SCAN and HSE06 on the channel's crystal in our DFT code (8 atoms): 26 s on 16 vCPUs (Intel Xeon).", "melt, quench and vibrations of the glass with PET-MAD, 6 runs (115 atoms): 854 to 1,051 s each on 4 vCPUs (Intel Xeon).", "r²SCAN relaxation of the glass in our DFT code, 6 runs (115 atoms): 236 to 653 s each on 16 vCPUs (AMD EPYC, Intel Xeon).", "levels of the glass in our DFT code, once with HSE06 and twice with dielectric-dependent PBE0, 6 runs (115 atoms): 371 to 862 s each on 16 vCPUs (AMD EPYC, Intel Xeon).", "melt and quench of the insulator on the channel with PET-MAD, 10 runs (228 atoms): 1,115 to 1,429 s each on 16 vCPUs (AMD EPYC).", "r²SCAN relaxation of the stack in our DFT code, 10 runs (228 atoms): 126 to 546 s each on 16 vCPUs (AMD EPYC, Intel Xeon)."]}